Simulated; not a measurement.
{"formula": "CaAu2Ga6", "space_group": "P4/mmm", "property": "Mössbauer parameters", "of": {"nucleus": "197Au"}, "method": {"name": "r²SCAN", "program": "dft", "known_error": "Those of linear gold(I) were 11 to 38% too small, and those of square-planar gold(III) up to 1.9 mm/s off, most of all where the measured one is near zero."}, "notes": ["Spin–orbit coupling is left out, which can move the gradients at and beside Au. In our tests it moved some heavy elements' by next to nothing, and Bi's in Bi₂Se₃ by over half.", "The line was fitted to shifts from −1.47 to +2.45 mm/s, so one outside that range may be further off."], "values": {"sites": {"Au": {"isomer_shift_mm_per_s": null, "quadrupole_splitting_mm_per_s": -2.56, "Vzz_1e21_V_per_m2": -24.1, "asymmetry": 0, "Vzz_axis": "along c (towards a neighbouring Au)"}}}, "structure": {"cell": {"a": 4.071, "c": 10.384}, "sites": [["Ca", "1a", 0, 0, 0], ["Au", "2h", 0.5, 0.5, 0.1306], ["Ga", "1b", 0, 0, 0.5], ["Ga", "1d", 0.5, 0.5, 0.5], ["Ga", "4i", 0, 0.5, 0.2973]], "relaxed_in": "r²SCAN", "starting_structure": "a calculated one from the Alexandria database"}, "ground_state": {"method": "r²SCAN", "program": "dft", "energy_above_hull_meV_per_atom": 153, "magnetic_order": "none"}, "notes_on_the_results": {"notes": ["The parameters are for atoms at rest. Velocities are for the γ ray of 77.3 keV. The splitting has the sign of eQVzz, for the ground level's tabulated quadrupole moment Q of +547 mb (Stone, IAEA, INDC(NDS)-0833, 2021).", "At Au the isomer shift comes out as +4.41 mm/s.", "By Löwdin's projections in the DFT code, Au's d orbitals hold 9.62 electrons, and dxy + dx²−y² − (dxz + dyz)/2 − dz² is +0.01, with z along the axis of Vzz. These counts move charge from anions to cations, so they compare only between sites with like neighbours, and to about 0.03 electron. A positive imbalance makes Vzz more positive, but uneven p orbitals, which aren't counted, often outweigh it.", "The isomer shift is against a source in Pt, from the density at the nucleus by a straight line that is fitted to the measured shifts of 12 sites. It misses those by nearly a fifth of their range, so the shift isn't given as a value."]}, "run_times": {"this_property": ["r²SCAN single point with electric field gradients (9 atoms, 2,250 k-points): 3.0 min on 4 vCPUs (Intel Xeon).", "r²SCAN single point with electric field gradients on a coarser k-mesh as a check (9 atoms, 1,024 k-points): 55 s on 4 vCPUs (Intel Xeon).", "r²SCAN single point (9 atoms, 486 k-points): 17 s on 4 vCPUs (AMD EPYC).", "Together these used 17 vCPU-minutes."]}}